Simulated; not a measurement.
{"formula": "Co3Pt", "space_group": "P6_3/mmc", "property": "dilute substitutional solute", "of": {"solute": "Ge"}, "method": {"name": "r²SCAN supercell, relaxed in a fixed cell and corrected for its strain", "program": "dft", "known_error": "In pure non-magnetic metals, plain r²SCAN missed 22 measured heats of solution by 0.13 eV on average and up to 0.5, 32 changes of volume by 0.6 Å³ and up to 3.8, with transition metals' the worst, and 18 bindings with a vacancy by 0.07 eV and up to 0.2, and all three heats at saturation were 0.3 to 0.7 eV too high; no compound was checked; no magnet was checked in this functional."}, "notes": ["One atom of Ge took the place of one of Co or Pt in a ferromagnetic supercell of 64 atoms that repeats every 9.7 Å, and the atoms were relaxed in the fixed cell. Each of two unlike sites was calculated.", "The values leave out spin–orbit coupling.", "The remaining notes are on the crystal's structure and ground state.", "r²SCAN can give a metal moments that are too large, or that the real one lacks, and can choose the wrong order."], "structure": {"cell": {"a": 5.194, "c": 4.108}, "sites": [["Co", "6h", 0.8433, 0.6866, 0.25], ["Pt", "2c", "1/3", "2/3", 0.25]], "relaxed_in": "r²SCAN", "starting_structure": "a calculated one from the Materials Project"}, "values": {"replaces": "Co", "heat_of_solution_from_its_element_eV": 0.06, "chemical_potential_of_the_replaced_atom_for_that_heat_from_its_element_eV": -0.1, "replaces_at_saturation": "Pt", "heat_of_solution_at_saturation_eV": 0.55, "change_of_volume_Å3_per_solute_atom": 3.7}, "ground_state": {"method": "r²SCAN", "program": "dft", "energy_above_hull_meV_per_atom": 0, "magnetic_order": "ferromagnetic"}, "notes_on_the_results": {"notes": ["Its heat of solution on Co is 0.06 eV, counted from Ge (space group Fd-3m). That is for the growth of the host that favours the solute most, with a chemical potential, counted from the element at 0 K, of −0.10 eV for Co, in equilibrium with solid CoPt from the Materials Project. The heat would be 0.07 eV on Pt, in the growth that favours each. So those differences needn't be site preferences. The Ge prefers the site of Co to that of Pt by 0.31 eV where the host is grown poorest in Co, and the site of Pt to that of Co by 0.09 eV where it is poorest in Pt. At saturation the heat on Pt is 0.55 eV, with chemical potentials, counted from the elements at 0 K, of −0.47 eV for Ge and −0.47 eV for Pt, in equilibrium with elemental Co and solid PtGe from the Materials Project. The higher the heat at saturation, the less dissolves.", "With the Ge on Co, relaxing moves the nearest atoms: 8 Co by 0.05 Å outwards on average; 4 Pt by under 0.01 Å. The Ge ends 0.11 Å off the site, and as nearest neighbours has 4 Pt at 2.53 to 2.59 Å and 8 Co at 2.57 to 2.73 Å. By the cell's stress and the host's bulk modulus, each atom of Ge would swell the crystal by 3.7 Å³, or 31% of a mean atom's volume. The Ge has next to no moment. It changes the crystal's net moment by −2.17 μB.", "On Pt the Ge would change the volume by −1.0 Å³, and has 12 Co at 2.59 Å.", "No site between the atoms was calculated. Each cell was relaxed again after the Ge had been pushed 0.3 Å off its place, so that no symmetry could hold it. That gained no more than 0.02 eV. A lower form may still have been missed. Zero-point motion and the entropy of vibrations are left out."]}, "run_times": {"this_property": ["Choice of a supercell: 2 s on 16 vCPUs (AMD EPYC).", "r²SCAN single point (8 atoms, 1,728 k-points, spin-polarised): 2.2 min on 4 vCPUs (Intel Xeon Platinum 8259CL).", "r²SCAN single point (8 atoms, 1,728 k-points, spin-polarised): 62 s on 4 vCPUs (Intel Xeon).", "r²SCAN single point, 3 runs (spin-polarised): from 27 s (8 atoms, 1,728 k-points) to 14 min (64 atoms, 6×6×6 k-mesh) on 16 vCPUs, summing to 19 min.", "r²SCAN relaxation in a fixed cell, 6 runs (64 atoms, 3×3×3 k-mesh, spin-polarised): from 2.5 min (4 steps) to 7.4 min (5 steps) on 16 vCPUs, summing to 28 min.", "Together these used 13 vCPU-hours.", "Its runs, timed or not, include those on the perfect crystal, but not any shared ones behind its elements' energies and its competing phases."]}}